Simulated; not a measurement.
{"formula": "LiNbAs2O7", "space_group": "P1", "property": "effective masses", "method": {"name": "r²SCAN without spin–orbit coupling or phonons, as the bare bands' conductivity masses, averaged over each edge's carriers at 300 K", "program": "The DFT code and BoltzTraP2 26.3.1"}, "notes": ["A carrier's mass is the harmonic mean over directions.", "The distance to the next band is the least at one k-point, among the states within 0.1 eV of the edge.", "Coordinates of k are in the reciprocal axes of the conventional cell.", "The remaining notes are on the crystal's structure and ground state.", "In a wide-gap oxide of Ti, V, Nb, Ta, Mo or W, the gap in r²SCAN is typically 0 to 15% below the measured edge of absorption, by our tests."], "caution": "Some of these results are doubtful; see the notes after them.", "structure": {"cell": {"a": 5.055, "b": 5.184, "c": 6.157, "alpha": 109.6, "beta": 100.72, "gamma": 98.46}, "sites": [["Li", "1a", 0, 0, 0], ["Nb", "1a", 0.6222, 0.1454, 0.419], ["As", "1a", 0.1133, 0.7412, 0.5537], ["As", "1a", 0.466, 0.5383, 0.96], ["O", "1a", 0.2137, 0.705, 0.8228], ["O", "1a", 0.3211, 0.1767, 0.2532], ["O", "1a", 0.3975, 0.8043, 0.4601], ["O", "1a", 0.6309, 0.4143, 0.732], ["O", "1a", 0.7106, 0.8586, 0.133], ["O", "1a", 0.8906, 0.4387, 0.3637], ["O", "1a", 0.9639, 0.0148, 0.636]], "relaxed_in": "r²SCAN", "starting_structure": "a calculated one from the Alexandria database"}, "values": {"electron_mass_mₑ": 3.5, "electron_masses_by_direction_mₑ": {"at 22° from [110]": 1.9, "at 17° from [1−1−1]": 3.9, "at 22° from [101]": 18}, "electron_density_of_states_mass_mₑ": 5.2, "effective_density_of_conduction_states_at_300_K_per_cm3": 3e+20, "conduction_bottom_at": "zone-boundary point k = (0, 0.5, −0.5)", "distance_to_the_next_conduction_band_eV": 0.93, "hole_mass_mₑ": 2.7, "hole_masses_by_direction_mₑ": {"at 6° from [011]": 1.7, "at 9° from [01−1]": 2.3, "at 8° from the normal to the bc plane": 7.9}, "hole_density_of_states_mass_mₑ": 4.6, "effective_density_of_valence_states_at_300_K_per_cm3": 2.5e+20, "valence_top_at": "near k = (0.21, 0.3, −0.29)", "distance_to_the_next_valence_band_eV": 0.62}, "ground_state": {"method": "r²SCAN", "program": "dft", "energy_above_hull_meV_per_atom": 50, "magnetic_order": "none"}, "notes_on_the_results": {"on_the_method": {"known_error": "We have no test on bands as narrow as its electrons', whose masses depend strongly on the functional, and whose real carriers often hop as small polarons, while in our tests the holes' masses of nine semiconductors were 13% off HSE06's."}}, "run_times": {"this_property": ["r²SCAN single point with band energies, 5 runs (11 atoms, 80 k-points): from 12 s (bands at 251 k-points) to 18 s (bands at 287 k-points) on 16 vCPUs, summing to 78 s.", "r²SCAN single point with band energies (11 atoms, 80 k-points, bands at 1 k-point): 17 s on 4 vCPUs (Intel Xeon).", "BoltzTraP2, band interpolation and Boltzmann transport (11 atoms, 2 bands, 702 irreducible k-points): 14 s on 4 vCPUs (AMD EPYC).", "Together these used 23 vCPU-minutes."]}}